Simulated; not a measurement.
{"formula": "Bi3SbO7", "space_group": "P-1", "property": "point defect", "of": {"defect": "Cl on O's site", "site": ["O", "2i", 0.4703, 0.3775, 0.1839]}, "method": {"name": "r²SCAN supercell at one k-point, searched from several starting structures in PBEsol, corrected for its size, and set against HSE06's band edges", "program": "VASP 6.6.1, with our DFT code for the band edges and the permittivity, and pydefect 0.10.1 for the correction"}, "notes": ["Cl₂ and O₂ are taken as no richer than at 1000 K and 1 bar, and all else is at 0 K.", "Only the nearest neighbours are listed, so longer bonds may be left out. In such a compound of Bi, HSE06's gap may be too wide as well as too narrow, and the levels' depths err with it. The edges' error also passes into the formation energies of charged states, and of those with a shallow or localised carrier.", "The remaining notes are on the crystal's structure and ground state.", "With spin–orbit coupling a gap in r²SCAN is usually too narrow, so it needn't be nearer the real one than the gap without."], "caution": "Some of these results are doubtful; see the notes after them.", "structure": {"cell": {"a": 6.643, "b": 7.032, "c": 7.62, "alpha": 73.5, "beta": 89.24, "gamma": 75.84}, "sites": [["Bi", "2i", 0.2611, 0.543, 0.3678], ["Bi", "2i", 0.2647, 0.4962, 0.8777], ["Bi", "2i", 0.4883, 0.009, 0.2557], ["Sb", "1a", 0, 0, 0], ["Sb", "1b", 0, 0, 0.5], ["O", "2i", 0.0942, 0.9279, 0.2687], ["O", "2i", 0.1118, 0.7026, 0.6189], ["O", "2i", 0.1141, 0.7017, 0.0355], ["O", "2i", 0.2738, 0.0576, 0.524], ["O", "2i", 0.2741, 0.0499, 0.9424], ["O", "2i", 0.4703, 0.3775, 0.1839], ["O", "2i", 0.4722, 0.3381, 0.6371]], "relaxed_in": "r²SCAN", "starting_structure": "a measured one from the Crystallography Open Database"}, "values": {"host_band_gap_eV": 3.53, "stable_charges": [1, -1], "transition_levels": [{"charges": "+1/-1", "above_valence_band_eV": 2.57, "below_conduction_band_eV": 0.96}], "formation_energy_with_fermi_level_at_valence_band_top_eV": {"+1": 0.08, "-1": 5.21}, "formation_energy_with_fermi_level_in_mid_gap_eV": 1.84, "growth_for_these_energies": {"favours_the_defect": "most", "chemical_potentials_from_elements_at_0_K_eV": {"Cl": -2.26, "O": -2.19}, "in_equilibrium_with": ["elemental Bi", "solid BiSbO₄ from the Materials Project", "solid Bi₄SbO₈Cl (structure by analogy)"]}}, "ground_state": {"method": "r²SCAN", "program": "our DFT code", "energy_above_hull_meV_per_atom": 0, "magnetic_order": "none"}, "notes_on_the_results": {"notes": ["Charges from +1 to −1 were calculated, in a supercell of 66 atoms whose images lie 10.0 Å apart. There, at one mean-value k-point, away from Γ, VASP relaxed 13 defect structures with PBEsol, and then, with r²SCAN, the best at each charge that the defect held. A relaxation stops, often at its first step in the second functional, once it is predicted to gain under 4 meV more in the first or 8 meV in the second, and that gain is counted. One that runs out of steps may have up to 50 meV left. The size correction (after Kumagai and Oba) uses a static permittivity of 18 to 54 by axis. Of three sites it is on the one that is lowest at a charge of +1, by 0.03 and 1.41 eV in PBEsol. Its other charges were started only there, and on another site its levels may differ. Of the seven sites that O has, only three were calculated.", "Aligned by the mean electrostatic potential, HSE06's valence-band top lies 0.51 eV below r²SCAN's, and its conduction-band bottom 0.22 eV above r²SCAN's, whose gap is 2.80 eV with the supercell's settings. These values leave out spin–orbit coupling, which narrows the ground state's gap by 0.25 eV. Unless it is said below, a deep level stays put while those edges move, so its depth changes by that edge's shift.", "The level (+1/−1) takes more than one electron at once (negative U), and there the charge 0 lies 0.56 eV higher with its electron self-trapped (and its self-interaction taken out).", "At a charge of +1, it has 4 Bi at 2.64 to 2.80 Å and 5 O at 2.98 to 3.10 Å, where O had 4 Bi at 2.15 to 2.53 Å and 4 O at 2.82 to 3.02 Å. At a charge of −1, it has 4 Bi at 2.70 to 2.97 Å and 7 O at 2.94 to 3.29 Å, where O had 4 Bi at 2.15 to 2.53 Å and 7 O at 2.82 to 3.46 Å, and lies 0.4 Å off the site, and one O atom has moved 1.1 Å off its site.", "At a charge of −1 the extra electrons spread widely from each of the search's usual starting structures that settled in PBEsol, whose conduction band lies too low. So four distorted starting structures were relaxed again at a k-point where that band lies 0.48 eV higher. The lowest structure that kept those electrons localised was relaxed in r²SCAN at the usual k-point, and kept them there too.", "These further numbers aren't settled. The distortion that traps the electron costs 1.18 eV, so that its light would peak at 1.94 eV.", "With the Fermi level at the valence-band top, the formation energy is 3.21 eV at a charge of 0. By these runs that charge is never stable.", "The remaining notes are on the crystal's structure and ground state.", "Without spin–orbit coupling, a wide gap in r²SCAN of an oxide of Bi is typically within about 10% of the measured edge of absorption."], "on_the_method": {"known_error": "Twenty donors' levels were 0.15 eV from measured ones on average, but the seven deeper than 0.1 eV were 0.4 off and the worst 1.4; formation energies were 0.5 eV off for Schottky and Frenkel pairs, nearly all in halides, and a like calculation of neutral oxygen vacancies was 0.8 eV off."}}, "run_times": {"this_property": ["Our DFT code, r²SCAN single point (22 atoms, 36 k-points): 13 s on 4 vCPUs (Intel Xeon 6975P-C).", "Our DFT code, HSE06 single point with band energies (22 atoms, 36 k-points, bands at 3 k-points): 4.4 min on 16 vCPUs (AMD EPYC).", "Our DFT code, r²SCAN single point with band energies (22 atoms, 60 k-points, bands at 4 k-points): 10 s on 16 vCPUs (AMD EPYC).", "Our DFT code, r²SCAN DFPT Γ-point phonons, permittivity and Born charges with their ground state (22 atoms, 48 k-points, further k-points of its own for the field's response): 2.1 min on 16 vCPUs (AMD EPYC).", "pydefect, finite-size charge corrections, 16 runs: 2 to 3 s each on 4 vCPUs (AMD EPYC), summing to 39 s.", "Its runs, timed or not, include those on the perfect crystal, and any on an element, but not those behind its hull of competing phases."]}}